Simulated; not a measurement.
{"formula": "AuIr(SO4)2", "space_group": "C2/m", "property": "Mössbauer parameters", "of": {"nucleus": "197Au"}, "method": {"name": "r²SCAN", "program": "dft", "known_error": "Those of linear gold(I) were 11 to 38% too small, and those of square-planar gold(III) up to 1.9 mm/s off, most of all where the measured one is near zero."}, "notes": ["Spin–orbit coupling is left out, which can move the gradients at and beside Au and Ir. In our tests it moved some heavy elements' by next to nothing, and Bi's in Bi₂Se₃ by over half.", "The line was fitted to shifts from −1.47 to +2.45 mm/s, so one outside that range may be further off.", "The remaining notes are on the crystal's structure and ground state.", "In our tests on compounds of Rh, Ir, Pd, Pt or Au with oxygen or a halogen, the gap in r²SCAN was typically 30 to 50% narrower than HSE06's, which may itself be too wide."], "values": {"sites": {"Au": {"isomer_shift_mm_per_s": null, "quadrupole_splitting_mm_per_s": -2.26, "Vzz_1e21_V_per_m2": -20.9, "asymmetry": 0.35, "Vzz_axis": "towards a neighbouring O"}}}, "structure": {"cell": {"a": 8.089, "b": 5.212, "c": 8.106, "beta": 98.7}, "sites": [["Au", "2a", 0, 0, 0], ["Ir", "2c", 0, 0, 0.5], ["S", "4i", 0.3318, 0, 0.3065], ["O", "4i", 0.2337, 0, 0.14], ["O", "4i", 0.2393, 0, 0.45], ["O", "8j", 0.0581, 0.2684, 0.6836]], "relaxed_in": "r²SCAN", "starting_structure": "a calculated one from the Alexandria database"}, "ground_state": {"method": "r²SCAN", "program": "dft", "energy_above_hull_meV_per_atom": 68, "magnetic_order": "none"}, "notes_on_the_results": {"notes": ["The parameters are for atoms at rest. Velocities are for the γ ray of 77.3 keV. The splitting has the sign of eQVzz, for the ground level's tabulated quadrupole moment Q of +547 mb (Stone, IAEA, INDC(NDS)-0833, 2021).", "At Au the isomer shift comes out as −4.05 mm/s.", "By Löwdin's projections in the DFT code, Au's d orbitals hold 9.67 electrons, and dxy + dx²−y² − (dxz + dyz)/2 − dz² is +0.30, with z along the axis of Vzz. These counts move charge from anions to cations, so they compare only between sites with like neighbours, and to about 0.03 electron. A positive imbalance makes Vzz more positive, but uneven p orbitals, which aren't counted, often outweigh it.", "The isomer shift is against a source in Pt, from the density at the nucleus by a straight line that is fitted to the measured shifts of 12 sites. It misses those by nearly a fifth of their range, so the shift isn't given as a value."]}, "run_times": {"this_property": ["r²SCAN single point with electric field gradients (12 atoms, 256 k-points): 31 s on 4 vCPUs (Intel Xeon).", "r²SCAN single point (12 atoms, 256 k-points): 23 s on 4 vCPUs (AMD EPYC).", "Together these used 3.6 vCPU-minutes."]}}